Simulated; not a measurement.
{"formula": "PaTiBr6", "space_group": "C2/m", "property": "band gap", "method": {"name": "HSE06, without phonons or spin–orbit coupling", "program": "dft", "known_error": "We have no test on such magnets, and in our tests on four magnetic dioxides of actinides HSE06 missed the measured gap by 0.3 eV on average."}, "notes": ["The least direct gap is taken within one spin.", "HSE06 can hold up moments and open a false gap in a compound that is really a metal, as many with one d electron or a mixed valence are.", "Spin–orbit coupling, which is left out, splits a partly filled f shell, and may change this gap markedly.", "Coordinates of k are in the reciprocal axes of the conventional cell.", "The remaining notes are on the crystal's structure and ground state.", "Few compounds of Pa have been made, so a missing competing phase is likelier than usual.", "A partly filled 5f shell has several states in r²SCAN, and a calculation can end in one that is up to 0.1 eV per atom above the lowest, with another gap and another ranking of the magnetic orders.", "r²SCAN puts the filled 5f levels of protactinium too high and the empty ones too low, so the real gap may be much wider than r²SCAN's, as it was by 1.5 to 2 eV in our tests of three dioxides.", "r²SCAN+U+rVV10 can choose the wrong magnetic order, or give one to a crystal that really has none."], "caution": "The crystal's structure or ground state is in some doubt; see the notes after the results.", "structure": {"cell": {"a": 6.769, "b": 11.77, "c": 6.768, "beta": 108.81}, "sites": [["Pa", "2a", 0, 0, 0], ["Ti", "2d", 0, 0.5, 0.5], ["Br", "4i", 0.252, 0, 0.7453], ["Br", "8j", 0.2385, 0.3363, 0.741]], "relaxed_in": "r²SCAN+U+rVV10 (U = 1.4 eV on Ti)", "starting_structure": "a calculated one from the Alexandria database"}, "values": {"band_gap_eV": 2.24, "gap_type": "indirect", "valence_top_at": "zone-boundary point k = (0, 1, 0)", "conduction_bottom_at": "zone-boundary point k = (0, 1, 0.5)", "least_direct_gap_eV": 2.36, "least_direct_gap_at": "zone-boundary point k = (0, 1, 0)", "band_gap_with_spin_orbit_eV": null, "sizes_of_the_largest_moments_within_atomic_spheres_μB": {"Ti": 1.57, "Pa": 0.99}}, "ground_state": {"method": "r²SCAN+U+rVV10", "program": "dft", "energy_above_hull_meV_per_atom": 27, "band_gap_eV": 1.09, "band_gap_with_spin_orbit_eV": 0.92, "magnetic_order": "ferromagnetic", "kind_of_order_is_decided_in_this_method": false}, "notes_on_the_results": {"notes": ["Both edges belong to the majority spin.", "HSE06 with spin–orbit coupling isn't set up here for magnets. The change that the coupling makes in r²SCAN+U+rVV10 would leave a gap of 2.07 eV, but what it does to this partly filled shell there needn't hold in HSE06.", "The remaining notes are on the crystal's structure and ground state.", "The ground state's moments on protactinium are the spins alone, without the orbital moments that spin–orbit coupling brings. The real moments on protactinium, and their order, may be quite different, or they may vanish.", "The magnetic order is undecided, since the lowest states are too close to rank with confidence."]}, "run_times": {"this_property": ["HSE06 single point with band energies, 2 runs (8 atoms, 3×3×3 k-mesh, bands at 7 k-points, spin-polarised): 2.1 to 4.2 min each on 16 vCPUs (Intel Xeon).", "PBEsol+U single point, 2 runs (8 atoms, 12 k-points, spin-polarised): 10 s to 1.9 min each on 4 vCPUs (Intel Xeon).", "PBEsol+U search for the lowest filling of the orbitals (8 atoms, 12 k-points, spin-polarised, light settings): 90 s on 4 vCPUs (Intel Xeon).", "Together these used 1.9 vCPU-hours."]}}